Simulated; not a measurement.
{"property": "charge levels of a point defect", "host": "Hf₀.₅Zr₀.₅O₂ in hafnia's polar orthorhombic form, with Hf and Zr in alternate (001) planes", "formula": "HfZrO4", "space_group": "Pc", "defect": "Ti on a site of Hf", "symbol": "Ti_Hf", "method": "The defects' values and the gaps are calculated by DFT, and not measured. The main ones are the hybrid HSE06's, with PBE0's and r²SCAN's beside them where those were obtained. The program is the DFT code, a plane-wave PAW code, at 420 eV, with one mean-value k-point in each supercell. In every functional the cell is held at r²SCAN's lattice, and the host's sites and the distances between them are r²SCAN's. At each charge r²SCAN relaxed many starts in the small cell (sites, bonds made or broken, spins and random moves), and the best of those in the main cell. HSE06 then relaxed the best few at the charges that might be stable, with further starts where a carrier might settle on one atom. PBE0, whose gap is wider, relaxed HSE06's lowest states again. Charged cells have Kumagai and Oba's correction (Phys. Rev. B 89, 195205), by our own code, with the static permittivity. Band edges are the perfect crystal's in the same functional, a hybrid's from a coarse mesh plus r²SCAN's change to a fine one, and they aren't shifted to the measured gap. As a check of the size, r²SCAN's lowest structures were relaxed again in the large cell. There is no spin–orbit coupling, dispersion term or vibrational energy. Each run's spin is collinear and fixed. Open shells with no net spin were tried only on dangling bonds in a covalent crystal, or where some moments had turned over by themselves. Holes on separate anions were mostly tried only with parallel spins, so their net spin is undecided.", "known_error": "Against 60 measured levels of pairs, most of them in Si and none a deep one in an oxide, this method's HSE06 missed by 0.09 eV on average and by at most 0.42, so close levels or spins may be in the wrong order, and 14 of the 60 came out metastable or at or beyond a band's edge. Against 18 measured binding energies HSE06 missed by 0.21 eV on average and by at most 0.74, nearly always binding too strongly. Other functionals' values weren't checked against measurements. Levels in wide-gap oxides and nitrides are probably less sure, since they move with the share of exact exchange. The large cell moved about 95% of r²SCAN's levels and bindings by 0.09 eV or less, though it tends to move a layered host's further. Searching 61 defects again, with three times the random moves, found a lower state in HSE06 for 5 of them, by 0.2 to 0.5 eV, and at 7 of 183 stable charges.", "definitions": "Each charge has the lowest sites, shape and spin that were found for it, so a level may join states on unlike sites. Levels are thermodynamic. Stable charges, structures and unlabelled values are HSE06's. A level at or just beyond an edge is of a localised state, and may lie inside the real gap, above all where HSE06's is too narrow. Another functional's values are for the same charges, from its own valence band, and may lie outside its own gap. They're left out where no such state was obtained in it, or its lowest isn't counted. A state isn't counted if a carrier has over 30% of its weight spread on the far half of the atoms, so shallow, hydrogen-like levels are missing, and such a donor or acceptor shows as charged across the gap. Nor is one in which the host breaks down at an extreme charge, by joining its anions with more holes than the parts bring or by further atoms leaving their sites, though most that have a milder charge's shape do count, as do most pairs with v_O at +2. Such states weren't searched in full. A state's energy is its cell's less the perfect cell's, with its electrons exchanged at the valence band's top and no reservoir for its atoms. Its nearest atoms are in Å from its middle. An atom's moment is the spin in its share of the cell, which can be a neighbour's dangling bond's. A small v is a vacancy.", "notes_with_values_in_HSE06_unless_they_name_another_method": ["At charges of +5 and above the search is much less sure in this polar host. In HSE06, like defects in polar HfO₂ and Hf₀.₅Zr₀.₅O₂ differed there by up to 2 eV.", "Some of these results are doubtful; see the notes after them."], "band_gap_eV": {"HSE06": 5.58, "PBE0": 6.35, "r2SCAN": 4.47}, "stable_charges_in_HSE06": [2, 1, 0, -1, -2], "charge_transition_levels": [{"transition": "(+2/+1)", "above_valence_band_eV": {"HSE06": 0.42, "PBE0": 0.81, "r2SCAN": -0.24, "r2SCAN_in_the_large_cell": -0.24}, "below_conduction_band_in_HSE06_eV": 5.16}, {"transition": "(+1/0)", "above_valence_band_eV": {"HSE06": 0.53, "PBE0": 0.91, "r2SCAN": -0.06, "r2SCAN_in_the_large_cell": -0.06}, "below_conduction_band_in_HSE06_eV": 5.05}, {"transition": "(0/-1)", "above_valence_band_eV": {"HSE06": 3.7, "PBE0": 4.08, "r2SCAN": 3.3, "r2SCAN_in_the_large_cell": 3.29}, "below_conduction_band_in_HSE06_eV": 1.88}, {"transition": "(-1/-2)", "above_valence_band_eV": {"HSE06": 5.09, "PBE0": 5.48, "r2SCAN": 4.23, "r2SCAN_in_the_large_cell": 4.23}, "below_conduction_band_in_HSE06_eV": 0.5}], "states": [{"method": "HSE06", "charge": 2, "stable_for_fermi_levels_eV": [0.0, 0.42], "net_spin_μB": 2, "structure": "One Ti lies on a 7-fold site of Hf, with 7 O at 1.90 to 2.21 Å. Its largest moments, in μB, are 0.85 on O, 0.54 on O and 0.48 on O.", "energy_eV": {"HSE06": 13223.504}, "of_which_Kumagai_Oba_correction_eV": -0.026, "nearest_atoms": ["Ti 0.00 0.00 0.00", "O -0.63 1.66 -0.68", "O 1.01 -1.12 -1.19", "O -1.25 -0.74 1.29", "O 1.56 1.24 -0.57", "O -1.54 -0.79 -1.18", "O 1.27 -1.11 1.29", "O 0.50 1.20 1.79"], "next_state_found": {"method": "HSE06", "higher_by_eV": {"HSE06": 0.14}, "net_spin_μB": 2, "structure": "One Ti lies on a 7-fold site of Hf, with 7 O at 1.89 to 2.41 Å. Its largest moments, in μB, are 0.78 on O, 0.56 on O and 0.42 on O."}}, {"method": "HSE06", "charge": 1, "stable_for_fermi_levels_eV": [0.42, 0.53], "net_spin_μB": 1, "structure": "One Ti lies on a 7-fold site of Hf, with 7 O at 1.88 to 2.31 Å. Its largest moments, in μB, are 0.60 on O and 0.37 on O.", "energy_eV": {"HSE06": 13223.926}, "of_which_Kumagai_Oba_correction_eV": -0.08, "nearest_atoms": ["Ti 0.00 0.00 0.00", "O -0.64 1.58 -0.81", "O -1.32 -0.86 1.12", "O 0.97 -1.17 -1.30", "O 0.48 1.06 1.68", "O 1.24 -1.23 1.16", "O 1.61 1.18 -0.77", "O -1.62 -0.91 -1.36"], "next_state_found": {"method": "HSE06", "higher_by_eV": {"HSE06": 0.09}, "net_spin_μB": 1, "structure": "One Ti lies on a 7-fold site of Hf, with 7 O at 1.85 to 2.32 Å. Its largest moments, in μB, are 0.83 on O."}}, {"method": "HSE06", "charge": 0, "stable_for_fermi_levels_eV": [0.53, 3.7], "net_spin_μB": 0, "structure": "One Ti lies on a 7-fold site of Hf, with 7 O at 1.85 to 2.53 Å.", "energy_eV": {"HSE06": 13224.46}, "of_which_Kumagai_Oba_correction_eV": 0, "nearest_atoms": ["Ti 0.00 0.00 0.00", "O -0.93 1.42 -0.72", "O 0.43 0.89 1.67", "O 1.63 0.91 -0.74", "O 0.88 -1.37 -1.26", "O -1.39 -1.05 1.12", "O 1.20 -1.44 1.22", "O -1.76 -1.18 -1.40"]}, {"method": "HSE06", "charge": -1, "stable_for_fermi_levels_eV": [3.7, 5.09], "net_spin_μB": 1, "structure": "One Ti lies on a 7-fold site of Hf, with 7 O at 2.03 to 2.42 Å. Its largest moments, in μB, are 0.90 on Ti.", "energy_eV": {"HSE06": 13228.159}, "of_which_Kumagai_Oba_correction_eV": 0.213, "nearest_atoms": ["Ti 0.00 0.00 0.00", "O 0.46 -0.96 1.73", "O -0.97 -1.63 -0.81", "O 1.66 -1.03 -0.84", "O -1.45 1.00 1.20", "O 0.99 1.37 -1.31", "O 1.19 1.41 1.23", "O -1.68 1.07 -1.36"]}, {"method": "HSE06", "charge": -2, "stable_for_fermi_levels_eV": [5.09, 5.58], "net_spin_μB": 2, "structure": "One Ti lies on a 7-fold site of Hf, with 7 O at 2.15 to 2.41 Å. Its largest moments, in μB, are 1.62 on Ti.", "energy_eV": {"HSE06": 13233.245}, "of_which_Kumagai_Oba_correction_eV": 0.575, "nearest_atoms": ["Ti 0.00 0.00 0.00", "O -0.98 -1.74 -0.81", "O 0.52 -1.03 1.85", "O -1.50 0.99 1.24", "O 1.72 -1.10 -0.88", "O 1.11 1.44 -1.34", "O 1.21 1.42 1.27", "O -1.68 1.06 -1.37"]}, {"method": "HSE06", "charge": -3, "stable_for_fermi_levels_eV": null, "net_spin_μB": 1, "structure": "One Ti lies 0.46 Å from a 7-fold site of Hf, with 6 O at 1.98 to 2.65 Å. Of the host's other atoms, these have drawn together: O–Zr from 3.23 to 2.51 Å. Its largest moments, in μB, are 1.13 on Ti.", "energy_eV": {"HSE06": 13239.191}, "of_which_Kumagai_Oba_correction_eV": 1.015}, {"method": "HSE06", "charge": -4, "stable_for_fermi_levels_eV": null, "net_spin_μB": 2, "structure": "One Ti lies 0.54 Å from a 7-fold site of Hf, with 6 O at 2.04 to 2.65 Å. Of the host's other atoms, these have drawn together: Zr–O from 3.23 to 2.58 Å and O–Hf from 3.45 to 2.88 Å. Its largest moments, in μB, are 1.50 on Ti.", "energy_eV": {"HSE06": 13244.851}, "of_which_Kumagai_Oba_correction_eV": 1.581}, {"method": "HSE06", "charge": -5, "stable_for_fermi_levels_eV": null, "net_spin_μB": 1, "structure": "One Ti lies 0.42 Å from a 7-fold site of Hf, with 6 O at 2.06 to 2.36 Å. Of the host's other atoms, these have drawn together: Zr–O from 3.23 to 2.48 Å, Zr–O from 3.23 to 2.35 Å, Hf–Hf from 3.77 to 3.16 Å and O–Hf from 3.45 to 2.76 Å. Its largest moments, in μB, are 1.14 on Ti.", "energy_eV": {"HSE06": 13250.377}, "of_which_Kumagai_Oba_correction_eV": 2.168}, {"method": "HSE06", "charge": -6, "stable_for_fermi_levels_eV": null, "net_spin_μB": 2, "structure": "One Ti lies on a 7-fold site of Hf, with 7 O at 2.12 to 2.45 Å. Of the host's other atoms, these have drawn together: Zr–O from 3.23 to 2.38 Å, Zr–O from 3.23 to 2.40 Å, Hf–Hf from 3.77 to 3.03 Å and O–Hf from 3.45 to 2.63 Å. Its largest moments, in μB, are 1.61 on Ti.", "energy_eV": {"HSE06": 13256.093}, "of_which_Kumagai_Oba_correction_eV": 3.012}, {"method": "HSE06", "charge": -7, "stable_for_fermi_levels_eV": null, "net_spin_μB": 1, "structure": "One Ti lies 0.58 Å from a 7-fold site of Hf, with 6 O at 2.09 to 2.62 Å. Of the host's other atoms, these have drawn together: O–Zr from 3.23 to 2.44 Å, Zr–O from 3.23 to 2.44 Å, O–Zr from 3.23 to 2.41 Å, O–Hf from 3.45 to 2.75 Å and O–Hf from 3.45 to 2.85 Å. Its largest moments, in μB, are 1.01 on Ti.", "energy_eV": {"HSE06": 13262.024}, "of_which_Kumagai_Oba_correction_eV": 3.741}, {"method": "HSE06", "charge": -8, "stable_for_fermi_levels_eV": null, "net_spin_μB": 0, "structure": "One Ti lies 0.69 Å from a 7-fold site of Hf, with 5 O at 2.09 to 2.37 Å and 1 Hf at 2.91 Å. Of the host's other atoms, these have drawn together: O–Zr from 3.23 to 2.38 Å, Zr–O from 3.23 to 2.48 Å, O–Zr from 3.23 to 2.46 Å, O–Hf from 3.45 to 2.58 Å and O–Hf from 3.45 to 2.59 Å.", "energy_eV": {"HSE06": 13268.281}, "of_which_Kumagai_Oba_correction_eV": 4.728}], "search": {"charges_tried": [-8, -7, -6, -5, -4, -3, -2, -1, 0, 1, 2, 3], "r2SCAN_relaxations_in_the_small_cell": 738, "r2SCAN_relaxations_in_the_main_cell": 84, "HSE06_relaxations": 42}, "host_crystal": {"lattice": "relaxed in r²SCAN", "primitive_cell_Å": ["0.0000 5.0513 0.0000", "-0.0078 0.0000 5.0786", "5.2656 0.0000 -0.0080"], "atoms_Å": ["Hf 0.1747 1.1744 0.0010", "Zr 5.1052 3.8692 2.5347", "Zr 2.4724 1.1821 2.5387", "Hf 2.8075 3.8769 -0.0031", "O 0.6838 2.1651 1.8207", "O 4.5383 2.8609 4.3656", "O 1.9054 2.1904 4.3696", "O 3.3166 2.8862 1.8166", "O 1.2180 4.8622 3.8199", "O 4.0558 0.1906 1.2611", "O 1.4230 4.8608 1.2651", "O 3.8508 0.1891 3.8159"], "static_permittivity_in_r2SCAN_xx_yy_zz": [20.5, 25.8, 24.5], "supercells": {"small": {"atoms": 96, "nearest_image_Å": 10.5}, "main": {"atoms": 144, "nearest_image_Å": 12.5, "matrix": [[-2, 1, -1], [1, -2, -1], [-1, -2, 1]], "k_point": [0.188, 0.187, -0.25]}, "large": {"atoms": 312, "nearest_image_Å": 16}}}, "notes_on_the_results": {"notes_with_values_in_HSE06_unless_they_name_another_method": ["Ti_Hf(+2) has a state in which atoms of the host have joined or left their sites to take the further holes, which isn't counted. It would lie under the less positive charges for a Fermi level below 1.00 eV. The state that is given lies 1.04 eV above it.", "Ti_Hf(+3) has a state in which atoms of the host have joined or left their sites to take the further holes, which isn't counted. It would lie under the less positive charges for a Fermi level below 0.73 eV.", "In HSE06 the host traps a hole by itself, 0.34 eV from the band's edge, so a further one that a defect holds no more than 0.05 eV deeper isn't counted."]}, "run_times": ["search of many r²SCAN relaxations, four at a time, in the small cell, 12 runs (96 atoms): 1,087 to 4,630 s each on 16 vCPUs (AMD EPYC).", "r²SCAN relaxation, in the main cell, 85 runs: 63 to 852 s each on 8 vCPUs (AMD EPYC, Intel Xeon).", "HSE06 band edges, in the primitive cell (12 atoms): 27 s on 32 vCPUs (AMD EPYC).", "r²SCAN band edges, in the primitive cell, 2 runs (12 atoms): 9 to 48 s each on 32 vCPUs (AMD EPYC).", "HSE06 relaxation, in the main cell, 43 runs: 7 to 40 s each on one H100.", "r²SCAN relaxation, in the large cell: 78 s on 32 vCPUs (AMD EPYC).", "r²SCAN relaxation, in the large cell, 11 runs: 6 to 21 s each on one H100.", "PBE0 relaxation, in the main cell, 12 runs: 6 to 15 s each on one H100.", "PBE0 band edges, in the primitive cell (12 atoms): 24 s on 32 vCPUs (AMD EPYC)."]}